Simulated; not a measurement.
{"formula": "La2AgCuO2Se2", "space_group": "P-4m2", "property": "effective masses", "method": {"name": "r²SCAN without spin–orbit coupling or phonons, as the bare bands' conductivity masses, averaged over each edge's carriers at 300 K", "program": "The DFT code and BoltzTraP2 26.3.1", "known_error": "In our tests against HSE06 with spin–orbit coupling, r²SCAN's mean masses were 8% off for the electrons of 12 semiconductors and 13% off for the holes of nine, which were mostly too light."}, "notes": ["A carrier's mass is the harmonic mean over directions.", "The distance to the next band is the least at one k-point, among the states within 0.1 eV of the edge.", "The remaining notes are on the crystal's structure and ground state.", "r²SCAN binds monovalent Cu in oxides too weakly against divalent Cu and the metal, by about 0.1 eV for each Cu atom in our test against measurement. So it makes Cu₂O unstable against CuO and Cu, though the real one is stable.", "r²SCAN puts Cu's and Ag's filled d levels too high, so such a compound's gap is typically 0.6 to 1.1 eV too narrow, and can close."], "values": {"electron_mass_mₑ": 0.33, "electron_masses_by_direction_mₑ": {"in the ab plane": 0.31, "along c": 0.4}, "electron_density_of_states_mass_mₑ": 0.32, "effective_density_of_conduction_states_at_300_K_per_cm3": 4.5e+18, "conduction_bottom_at": "Γ", "distance_to_the_next_conduction_band_eV": 0.57, "hole_mass_mₑ": 0.83, "hole_masses_by_direction_mₑ": {"in the ab plane": 0.63, "along c": 2.2}, "hole_density_of_states_mass_mₑ": 1.8, "effective_density_of_valence_states_at_300_K_per_cm3": 6.2e+19, "valence_top_at": "Γ", "distance_to_the_next_valence_band_eV": 0.0}, "structure": {"cell": {"a": 4.096, "c": 9.142}, "sites": [["Ag", "1a", 0, 0, 0], ["La", "2g", 0, 0.5, 0.3664], ["Cu", "1b", 0.5, 0.5, 0], ["O", "1c", 0.5, 0.5, 0.5], ["O", "1d", 0, 0, 0.5], ["Se", "2g", 0, 0.5, 0.8163]], "relaxed_in": "r²SCAN", "starting_structure": "a calculated one from the Open Quantum Materials Database"}, "ground_state": {"method": "r²SCAN", "program": "dft", "energy_above_hull_meV_per_atom": 29, "magnetic_order": "none"}, "notes_on_the_results": {"notes": ["Two bands meet at the valence top."]}, "run_times": {"this_property": ["r²SCAN single point with band energies, 4 runs (8 atoms, 64 k-points): from 17 s (bands at 50 k-points) to 26 s (bands at 189 k-points) on 4 vCPUs (AMD EPYC), summing to 84 s.", "r²SCAN single point with band energies, 2 runs (8 atoms, 64 k-points, bands at 320 k-points): 15 to 19 s each on 16 vCPUs (AMD EPYC).", "BoltzTraP2, band interpolation and Boltzmann transport (8 atoms, 3 bands, 461 irreducible k-points): 14 s on 4 vCPUs (AMD EPYC).", "Together these used 16 vCPU-minutes."]}}